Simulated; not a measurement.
{"formula": "SrCaCuSe3", "space_group": "Cmcm", "property": "band gap", "method": {"name": "HSE06, without phonons or spin–orbit coupling", "program": "dft", "known_error": "In our tests HSE06 closed several narrow gaps, of up to 0.3 eV, and an optical one of 0.75 eV. A zero can also be false where the real crystal has a lower symmetry."}, "notes": ["The calculation keeps the crystal's symmetry, so it could miss a gap that needs orbitals or charges to order, or atoms to pair."], "values": {"band_gap_eV": 0.0}, "structure": {"cell": {"a": 4.094, "b": 13.177, "c": 10.886}, "sites": [["Sr", "4c", 0, 0.2512, 0.25], ["Ca", "4a", 0, 0, 0], ["Cu", "4c", 0, 0.5321, 0.25], ["Se", "4c", 0, 0.9314, 0.25], ["Se", "8f", 0, 0.3541, 0.5744]], "relaxed_in": "r²SCAN+rVV10", "starting_structure": "a calculated one from the Alexandria database"}, "ground_state": {"method": "r²SCAN+rVV10", "program": "dft", "energy_above_hull_meV_per_atom": 94, "band_gap_eV": 0.0, "magnetic_order": "none"}, "run_times": {"this_property": ["HSE06 single point with band energies (12 atoms, 81 k-points, bands at 11 k-points): 37 s on 16 vCPUs (AMD EPYC).", "HSE06 single point (12 atoms, 81 k-points): 41 s on 16 vCPUs (AMD EPYC).", "Together these used 21 vCPU-minutes."]}}